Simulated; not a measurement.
{"formula": "Sr5Ni4Zn", "space_group": "C2/m", "property": "plasma frequency and Fermi velocity", "method": {"name": "r²SCAN", "program": "The DFT code and BoltzTraP2 26.3.1", "known_error": "In our tests on 28 metals, its plasma frequencies missed the measured ones by 13% in the median and were mostly too high, most of all in the magnets Fe and FeSn, at 1.7 and 2.6 times the measured."}, "notes": ["BoltzTraP2 interpolated the bands from 1598 irreducible k-points. The sums over the Fermi surface are at 300 K, without spin–orbit coupling. The plasma frequency is Drude's, unscreened. All electrons are taken to have one mean free path λ, which isn't calculated. Correlations that make electrons heavier are left out.", "These are the figures of the magnetic order that is given, and can change much with that order."], "values": {"plasma_frequency_eV": 2.16, "rms_fermi_velocity_1e5_m_per_s": 2.85, "resistivity_times_mean_free_path_1e-16_ohm_m2": 32.7, "lowest_plasma_frequency_eV": 1.7, "highest_plasma_frequency_eV": 2.52, "resistivity_times_mean_free_path_along_best_axis_1e-16_ohm_m2": 23.0, "resistivity_times_mean_free_path_along_worst_axis_1e-16_ohm_m2": 50.2}, "structure": {"cell": {"a": 19.4, "b": 4.06, "c": 7.83, "beta": 111.93}, "sites": [["Sr", "2a", 0, 0, 0], ["Sr", "4i", 0.3101, 0, 0.7125], ["Sr", "4i", 0.3684, 0, 0.2547], ["Ni", "4i", 0.1078, 0, 0.4226], ["Ni", "4i", 0.4573, 0, 0.6381], ["Zn", "2c", 0, 0, 0.5]], "relaxed_in": "r²SCAN", "starting_structure": "a calculated one from the Alexandria database"}, "ground_state": {"method": "r²SCAN", "program": "dft", "energy_above_hull_meV_per_atom": null, "magnetic_order": "antiferromagnetic"}, "notes_on_the_results": {"notes": ["The plasma frequency is 2.52 eV along b, 2.20 at 20° from [10−1] and 1.70 at 28° from [101], with a root mean square of 2.16. On their own k-mesh, these sums have 0.63 states per eV and atom at the Fermi level.", "The resistivity times λ is 23.0 × 10⁻¹⁶ Ω m² along b, 35.4 at 15° from [10−1] and 50.2 at 33° from [101], with a harmonic mean of 32.7.", "The remaining notes are on the crystal's structure and ground state.", "Each spin is spread over several atoms or lies between them. The spin density's absolute value adds up to 1.05 μB per formula unit, and the moments within atomic spheres, without their signs, to 0.12. The state that counts as parallel spins has a net moment of 0.63 μB per formula unit, though part of that state's own spin density is opposed, so that its absolute value adds up to 1.02. DFT often gives a metal weak moments that the real one lacks, so this one's may not be real."]}, "run_times": {"this_property": ["r²SCAN single point with band energies, 2 runs (10 atoms, 405 k-points, spin-polarised): 13 min (bands at 86 k-points) and 18 min (bands at 211 k-points) on 4 vCPUs (Intel Xeon).", "r²SCAN single point with band energies, 7 runs (10 atoms, 405 k-points, spin-polarised): from 3.4 min (bands at 320 k-points) to 9.7 min (bands at 574 k-points) on 16 vCPUs (Intel Xeon), summing to 45 min.", "BoltzTraP2, band interpolation and Boltzmann transport, 4 runs (10 atoms, 12 bands): from 5 s (86 irreducible k-points) to 23 s (1,598 irreducible k-points) on 4 vCPUs, summing to 39 s.", "Together these used 14 vCPU-hours."]}}